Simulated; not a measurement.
{"formula": "Ag3Fe(CN)6", "space_group": "P-31m", "property": "phonon spectrum", "method": {"name": "harmonic phonons by finite displacements in r²SCAN", "program": "The DFT code for the forces and phonopy 4.13 for the interpolation, with our own scripts for the force constants and sums", "known_error": "In our tests of r²SCAN on magnetic insulators, mostly with a U, the highest optical frequency at Γ, without any longitudinal shift, was typically 1% from the measured one and at worst 35% (17 crystals), and the entropy, which lacks the spins' part, up to 22% too low (4)."}, "notes": ["The force constants are from frozen waves at 6 distinct wavevectors, on a superlattice that is at least 13 Å across.", "Its magnetic state has less symmetry than its space group, as has any distortion that comes with it, which can split modes, and where it makes two kinds of one named point, the softer is listed.", "The LO–TO splitting is from Born charges and ε∞ found by perturbation theory with PBEsol+U, on the crystal as relaxed in PBEsol+U, with a U of 3.5 eV on Fe, so the longitudinal modes and the highest frequency are less sure than the rest.", "The sums over the modes are given whether or not the crystal survives to each temperature, and leave out anharmonicity, thermal expansion and the spins' part.", "An instability between the calculated wavevectors could be missed, as could a weak one to a uniform strain.", "The Debye temperature is that of a Debye spectrum with the same mean frequency, and can lie far from the usual one, which rests on the sound waves.", "The dispersion's lines are in the reciprocal axes of the conventional cell, and run from Γ up to the wave that doubles the primitive cell. A point with * is interpolated, which is least sure for the lowest branches, and can make a real mode imaginary. At ζ = 0 the longitudinal modes have their shift for that direction. The moments make some equivalent directions unlike. Each line is only one of those, and its indices don't say which.", "The remaining notes are on the crystal's structure and ground state.", "r²SCAN can choose the wrong magnetic order, or give one to a crystal that really has none."], "caution": "Some of these results are doubtful; see the notes after them.", "structure": {"cell": {"a": 6.642, "c": 7.526}, "sites": [["Ag", "3f", 0.5, 0, 0], ["Fe", "1b", 0, 0, 0.5], ["C", "6k", 0.2245, 0, 0.3431], ["N", "6k", 0.3471, 0, 0.2334]], "relaxed_in": "r²SCAN", "starting_structure": "a calculated one from the Materials Project"}, "values": {"has_imaginary_modes": null, "highest_frequency_cm-1": 2225, "optical_frequencies_at_gamma_cm-1": [39, 40, 44, 48, 48, 50, 89, 91, 95, 133, 135, 137, 142, 168, 172, 175, 188, 190, 280, 285, 289, 327, 335, 336, 399, 406, 446, 449, 456, 465, 471, 498, 510, 518, 523, 531, 556, 585, 598, 2200, 2201, 2203, 2203, 2204, 2225], "frequencies_at_zone_boundary_cm-1": {"A": [13, 14, 39, 40, 41, 44, 59, 60, 105, 108, 120, 125, 130, 136, 142, 152, 159, 166, 216, 216, 218, 220, 226, 230, 335, 342, 343, 394, 402, 444, 449, 450, 463, 473, 478, 495, 536, 549, 554, 557, 576, 593, 2200, 2201, 2204, 2205, 2207, 2225], "M": [22, 26, 28, 38, 38, 39, 43, 75, 92, 107, 109, 111, 111, 132, 140, 148, 175, 180, 187, 206, 219, 230, 235, 280, 333, 340, 340, 393, 405, 442, 450, 450, 464, 473, 485, 500, 527, 544, 550, 552, 578, 596, 2197, 2203, 2204, 2206, 2207, 2225], "L": [26, 32, 33, 34, 36, 40, 44, 44, 77, 94, 98, 116, 118, 139, 139, 148, 160, 170, 178, 193, 221, 233, 282, 290, 330, 336, 339, 396, 405, 447, 452, 455, 465, 472, 487, 509, 520, 526, 550, 552, 582, 598, 2199, 2201, 2205, 2207, 2210, 2225]}, "dispersion_cm-1": {"(ζ, 0, 0)": {"ζ = 0": [0, 0, 0, 39, 41, 44, 48, 49, 51, 89, 91, 95, 133, 137, 142, 142, 167, 172, 177, 189, 190, 280, 286, 290, 327, 335, 336, 399, 406, 446, 449, 459, 465, 471, 499, 510, 518, 523, 531, 556, 585, 598, 2200, 2202, 2203, 2204, 2205, 2225], "ζ = 1/4*": [12, 29, 30, 37, 39, 40, 43, 63, 71, 96, 102, 110, 131, 134, 135, 152, 168, 171, 182, 185, 192, 261, 270, 287, 329, 338, 339, 397, 405, 447, 450, 456, 465, 472, 490, 500, 521, 535, 542, 555, 584, 596, 2198, 2202, 2204, 2205, 2207, 2225], "ζ = 1/2": [24, 25, 30, 37, 38, 39, 42, 74, 94, 108, 111, 113, 114, 139, 145, 149, 168, 174, 182, 207, 218, 226, 229, 286, 330, 340, 343, 396, 403, 447, 450, 454, 464, 473, 484, 496, 521, 544, 551, 556, 582, 593, 2197, 2202, 2204, 2205, 2208, 2225]}, "(ζ, ζ, 0)": {"ζ = 0": [0, 0, 0, 39, 41, 44, 48, 48, 52, 89, 91, 95, 134, 137, 141, 142, 167, 172, 175, 190, 190, 280, 285, 291, 327, 335, 336, 399, 406, 446, 449, 457, 466, 471, 500, 510, 518, 523, 531, 556, 586, 598, 2200, 2202, 2203, 2204, 2205, 2225], "ζ = 1/3*": [22, 31, 32, 39, 40, 44, 57, 59, 86, 109, 117, 120, 133, 135, 140, 151, 160, 165, 189, 192, 209, 248, 253, 257, 332, 341, 342, 394, 404, 445, 450, 452, 464, 473, 485, 491, 533, 543, 549, 555, 581, 594, 2197, 2202, 2205, 2206, 2208, 2225], "ζ = 1/2": [24, 25, 30, 37, 38, 39, 42, 74, 94, 108, 111, 113, 114, 139, 145, 149, 168, 174, 182, 207, 218, 226, 229, 286, 330, 340, 343, 396, 403, 447, 450, 454, 464, 473, 484, 496, 521, 544, 551, 556, 582, 593, 2197, 2202, 2204, 2205, 2208, 2225]}, "(0, 0, ζ)": {"ζ = 0": [0, 0, 0, 39, 41, 44, 48, 49, 50, 89, 91, 95, 133, 135, 137, 142, 167, 172, 175, 188, 190, 280, 285, 289, 327, 335, 336, 399, 406, 446, 449, 456, 465, 471, 498, 513, 518, 523, 531, 556, 585, 599, 2201, 2202, 2203, 2204, 2205, 2225], "ζ = 1/4*": [23, 23, 35, 38, 40, 40, 41, 45, 86, 101, 121, 123, 126, 130, 136, 142, 161, 162, 186, 190, 199, 261, 266, 269, 331, 339, 340, 396, 404, 445, 450, 452, 464, 472, 485, 501, 530, 535, 546, 556, 582, 596, 2201, 2202, 2204, 2205, 2206, 2225], "ζ = 1/2": [13, 14, 39, 40, 41, 44, 59, 60, 105, 108, 120, 125, 130, 136, 142, 152, 159, 166, 216, 216, 218, 220, 226, 230, 335, 342, 343, 394, 402, 444, 449, 450, 463, 473, 478, 495, 536, 549, 554, 557, 576, 593, 2200, 2201, 2204, 2205, 2207, 2225]}}, "density_of_states": {"bin_width_cm-1": 200, "percent_of_modes": [42, 17, 29, 0, 0, 0, 0, 0, 0, 0, 2, 11]}, "mean_frequency_cm-1": 513, "mean_frequency_by_element_cm-1": {"Ag": 94, "Fe": 341, "C": 713, "N": 552}, "debye_temperature_of_the_mean_frequency_K": 984, "widest_gap_cm-1": 1598, "branch_groups": [{"branches": 24, "range_cm-1": [0, 294], "kinetic_energy_percent": {"N": 43, "Ag": 36, "C": 14}}, {"branches": 3, "range_cm-1": [326, 344], "kinetic_energy_percent": {"C": 66, "N": 34}}, {"branches": 2, "range_cm-1": [393, 406], "kinetic_energy_percent": {"C": 78, "N": 20}}, {"branches": 11, "range_cm-1": [442, 558], "kinetic_energy_percent": {"C": 65, "N": 29}}, {"branches": 2, "range_cm-1": [576, 599], "kinetic_energy_percent": {"Fe": 41, "C": 37, "N": 20}}, {"branches": 5, "range_cm-1": [2197, 2210], "kinetic_energy_percent": {"C": 54, "N": 46}}, {"branches": 1, "range_cm-1": [2224, 2225], "kinetic_energy_percent": {"C": 55, "N": 45}}], "zero_point_energy_meV_per_atom": 95.4, "vibrational_free_energy_meV_per_atom": {"50 K": 94, "100 K": 90, "200 K": 75, "298 K": 52, "600 K": -53, "1000 K": -244}, "vibrational_entropy_J_per_K_mol_atoms": {"50 K": 5.0, "100 K": 10.5, "200 K": 19.2, "298 K": 26.0, "600 K": 39.9, "1000 K": 51.1}, "isochoric_heat_capacity_J_per_K_mol_atoms": {"50 K": 5.9, "100 K": 10.0, "200 K": 15.5, "298 K": 18.2, "600 K": 21.2, "1000 K": 22.9}, "isochoric_specific_heat_at_298_K_J_per_g_K": 0.544, "mean_on_site_force_constant_N_per_m": {"Ag": 133, "Fe": 518, "C": 721, "N": 678}, "rms_displacement_along_one_axis_at_298_K_Å": null, "rms_displacement_along_one_axis_at_0_K_Å": null, "rms_displacement_by_axis_at_298_K_Å": null}, "ground_state": {"method": "r²SCAN", "program": "dft", "energy_above_hull_meV_per_atom": 436, "magnetic_order": "ferromagnetic", "kind_of_order_is_decided_in_this_method": false}, "notes_on_the_results": {"notes": ["The optical frequencies at Γ are without the shift of the longitudinal modes, which takes none above the highest.", "The zone's boundary is listed only where a wave doubles the cell. The softest mode there has 80% of its kinetic energy on Ag and 15% on N. Ag moves furthest.", "A mode at Γ or on the zone's boundary is too soft, beside the calculation's noise, to be sure of its frequency or that it's real, so the displacements are unsettled and may be far off, and the sums at 50 to 200 K are less sure than the rest.", "The forces are those of its calculated ferromagnetic order at 0 K.", "The remaining notes are on the crystal's structure and ground state.", "The magnetic order is undecided, since the lowest states are too close to rank with confidence.", "The gap depends on the order: in r²SCAN and on the same k-points, another state, with opposed spins and no net moment, has a gap that is 0.08 eV wider.", "A distortion to a lower symmetry strains the crystal by up to 1.4% and shifts atoms by up to 0.03 Å, which is averaged out in the structure that is given.", "Without a U, the gap in r²SCAN of a compound with moments on an open d shell can be several times too narrow."]}, "run_times": {"this_property": ["r²SCAN single point, 130 runs (spin-polarised): from 30 s (16 atoms, 192 k-points) to 3.5 min (32 atoms, 96 k-points) on 16 vCPUs, summing to 4.5 h.", "PBEsol+U single point, 4 runs (spin-polarised): from 8 s (32 atoms, 24 k-points) to 27 s (32 atoms, 80 k-points) on 16 vCPUs (AMD EPYC), summing to 62 s.", "PBEsol+U search for the lowest filling of the orbitals (32 atoms, 9 k-points, spin-polarised, light settings): 2.4 min on 4 vCPUs (AMD EPYC).", "PBEsol+U relaxation (32 atoms, 24 k-points, spin-polarised, 10 steps): 33 s on 16 vCPUs (AMD EPYC).", "PBEsol+U single point with band energies, 3 runs (16 atoms, 144 k-points, spin-polarised): from 14 s (bands at 23 k-points) to 23 s (bands at 78 k-points) on 16 vCPUs (AMD EPYC), summing to 56 s.", "PBEsol+U DFPT permittivity and Born charges with their ground state (16 atoms, 81 k-points, further k-points of its own for the field's response, spin-polarised): 3.2 min on 16 vCPUs (AMD EPYC).", "phonopy, phonon spectrum and thermal properties from given force constants (16 atoms): 5 s on 4 vCPUs (AMD EPYC).", "phonopy, phonon density of states from given force constants (16 atoms): 4 s on 4 vCPUs (AMD EPYC).", "phonopy, phonon dispersion from given force constants (16 atoms): 2 s on 4 vCPUs (AMD EPYC).", "Together these used 74 vCPU-hours."]}}